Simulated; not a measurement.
{"step": "Ga–H + HF → Ga–F + H₂", "site": "a dangling bond on Ga, backed by three N", "place": "0.7 Å into the GaN from interface 1, the Ga face, (0001), of GaN under HfO₂", "stack": "HfO₂ on GaN(0001)", "series": ["a molecule that takes the H off one passivated site (at H165, a dangling bond on Ga, backed by three N) in a stack of HfO₂ on GaN(0001), by the molecule"], "model": "The clean cell has 263 atoms and is 11.5 × 11.5 Å in the plane. It repeats 13 Å of GaN and 10 Å of amorphous HfO₂, with no vacuum. The cell is a periodic stack of 13 Å of GaN(0001), at its own r²SCAN lattice in the plane, and 10 Å of amorphous HfO₂, of about 9.7 g/cm³. The channel's two faces have 14 Ga–O, 12 N–Hf, 3 N–H and 1 Ga–H bonds. The film has just enough oxygen to close every shell. The learned potentials NEP89 and PET-MAD melted the film and cooled it over about 110 ps, with restraints that kept the faces' chosen bonds, the layers and a small dipole, and kept it from crystallising. It was chosen from several such quenches for a clean gap and a weak field in the channel, in r²SCAN. r²SCAN made and undid 12 defects in it, to let it settle, and relaxed its atoms and its period. A real interface has many local structures, and this is only one model.", "method": "Plane-wave PAW DFT in our DFT code, with waves that fade out about a cutoff of 510 eV and end at 561, the one k-point (¼, ¼, ¼) and 0.01 eV of Gaussian smearing. A model of springs sketched routes for this step, with its possible partners and the sides from which they meet. A learned potential followed those, and proposed 2 routes. The meta-GGA r²SCAN took a single point at each one's top, and relaxed the ends of each, with all atoms free in a fixed lattice. It ran a climbing-image nudged elastic band of five inner images on 1 of them. The screened hybrid HSE06 then relaxed that route's ends and band again. The values in the double range-separated hybrid HISS are single points on HSE06's structures. The values in r²SCAN+rVV10 and the GGA RPBE are single points on r²SCAN's structures. The periodic images of each stage's fitted dipole are removed by this study's own model of layered dielectrics. Every functional's start, top and end were solved with a search for lower electronic states. This is one step at one site of one model, and another mechanism can be lower. The energies have no vibrations, tunnelling or temperature.", "known_errors": "Against 10 measured activation energies of H₂'s reaction with dangling bonds and of the H's loss, with zero-point terms, HSE06 was 0.35 eV off on average (16% of their size). That missed our marks, but beat predicting no change between like cases. The others' mean misses were: HISS 0.36 eV (17%), r²SCAN 0.39 eV (18%). At the Si and Ge of a channel, its barriers counted from H₂ in the gas were on average 0.33 eV too low (21%), and its energies to free an H atom 0.48 eV too high (18%). Some of the measured barriers count from H₂ dissolved in the oxide, which could move that first error by 0.1 eV (6%) either way. Those are all in Si, SiGe, SiC or SiO₂, and no other material's, passivant's or step's energy was checked. In 162 cases drawn at random, a wider search from another seed found a top over 0.1 eV lower in r²SCAN for 11, by up to 1.05 eV (65% of its barrier). In 124 cases, VASP's r²SCAN barrier on the same structures differed by 0.01 eV on average (0.9%). A site alone was relaxed once from the clean stack's structure, with no search for lower forms. ", "conventions": "The reaction energy is the end's less the start's. Each is this route's own local minimum, with the reactants or the products side by side, and their lowest form can lie well under it. Atoms keep their numbers in the clean stack, but for added ones and the site's own H, which follow those, and z runs across the layers. Each near atom is given in one periodic image, so a bond may cross the cell's edge. An IAO charge is an atom's charge in our DFT code's intrinsic atomic orbitals.", "bonds_in_HSE06": {"broken": ["Ga150–H264", "Hf172–F265", "F265–H266"], "formed": ["Ga150–F265", "Hf172–H264", "Hf201–F265", "H264–H266"]}, "barrier_eV": {"HSE06": 0.59, "HISS": 0.6, "r²SCAN": 0.65, "r²SCAN+rVV10": 0.67, "RPBE": 0.63}, "reverse_barrier_eV": {"HSE06": 1.06, "HISS": 1.16, "r²SCAN": 1.14, "r²SCAN+rVV10": 1.15, "RPBE": 1.07}, "reaction_energy_eV": {"HSE06": -0.47, "HISS": -0.56, "r²SCAN": -0.49, "r²SCAN+rVV10": -0.47, "RPBE": -0.44}, "eV over the neutral passivated site alone and HF in the gas": {"start": {"HSE06": 0.16, "HISS": 0.08, "r²SCAN": -0.13, "r²SCAN+rVV10": -0.35, "RPBE": 0.62}, "top": {"HSE06": 0.75, "HISS": 0.67, "r²SCAN": 0.52, "r²SCAN+rVV10": 0.32, "RPBE": 1.25}, "end": {"HSE06": -0.31, "HISS": -0.48, "r²SCAN": -0.62, "r²SCAN+rVV10": -0.82, "RPBE": 0.18}}, "eV over the neutral passivated site alone and H₂ in the gas": {"start": {"HSE06": 1.03, "HISS": 1.03, "r²SCAN": 0.94, "r²SCAN+rVV10": 0.79, "RPBE": 1.38}, "top": {"HSE06": 1.62, "HISS": 1.63, "r²SCAN": 1.6, "r²SCAN+rVV10": 1.46, "RPBE": 2.0}, "end": {"HSE06": 0.56, "HISS": 0.47, "r²SCAN": 0.45, "r²SCAN+rVV10": 0.31, "RPBE": 0.93}}, "reaction_energy_between_the_separated_parts_eV": {"HSE06": -0.87, "HISS": -0.95, "r²SCAN": -1.07, "r²SCAN+rVV10": -1.14, "RPBE": -0.75}, "agreement_of_the_functionals": {"spread_of_the_barrier": "0.08 eV, or 14% of HSE06's barrier", "all_give_the_reaction_energy_one_sign": true}, "paths": {"HSE06": {"distance_along_it_angstrom": [0.0, 1.25, 2.55, 3.74, 4.93, 6.18, 7.45], "uncorrected_energy_eV": [0.0, 0.37, 0.59, 0.53, 0.36, -0.19, -0.47], "lengths_angstrom": {"Ga150–H264": [1.6, 1.58, 1.57, 1.77, 2.13, 2.74, 2.97], "Ga150–F265": [3.23, 3.19, 3.08, 2.92, 2.21, 1.9, 1.86], "Hf172–H264": [3.99, 3.92, 3.55, 3.26, 2.81, 2.26, 2.37], "Hf172–F265": [2.23, 3.09, 3.96, 4.33, 4.55, 4.39, 4.15], "Hf201–F265": [4.0, 3.76, 2.85, 2.06, 2.11, 2.35, 2.45], "H264–H266": [1.12, 1.2, 1.16, 0.82, 0.76, 0.75, 0.75], "F265–H266": [1.01, 0.97, 0.97, 1.38, 1.66, 1.98, 2.43]}}, "r²SCAN": {"distance_along_it_angstrom": [0.0, 1.33, 2.54, 3.68, 4.87, 6.0, 7.24], "uncorrected_energy_eV": [0.0, 0.44, 0.65, 0.58, 0.37, -0.2, -0.49], "lengths_angstrom": {"Ga150–H264": [1.61, 1.58, 1.57, 1.73, 2.1, 2.67, 2.95], "Ga150–F265": [3.22, 3.18, 3.07, 2.89, 2.2, 1.9, 1.86], "Hf172–H264": [3.96, 3.88, 3.55, 3.29, 2.83, 2.34, 2.37], "Hf172–F265": [2.21, 3.16, 3.96, 4.33, 4.57, 4.44, 4.16], "Hf201–F265": [4.02, 3.72, 2.85, 2.09, 2.13, 2.34, 2.44], "H264–H266": [1.08, 1.18, 1.15, 0.85, 0.76, 0.75, 0.75], "F265–H266": [1.04, 0.98, 0.98, 1.3, 1.65, 1.98, 2.42]}}}, "hydrogen's_vibrations_in_r²SCAN": {"moving_atoms_with_all_others_held": ["H264", "H266"], "harmonic_modes_per_cm": {"start": [489, 773, 963, 1320, 1764, 2092], "top": [502, 763, 849, 1304, 1928, 2719], "end": [286, 423, 503, 578, 829, 4333]}, "note": "The top's unstable mode needs atoms that are held here, so it isn't among these, and the top's zero-point term keeps a mode too many.", "zero_point_energy_to_add_eV": {"barrier": {"H": 0.041, "D": 0.029}, "reverse_barrier": {"H": 0.069, "D": 0.049}, "reaction_energy": {"H": -0.028, "D": -0.02}}}, "rates": {"about": "Estimates as (kT/h) exp(−barrier/kT), with any zero-point term above, and with no entropy or tunnelling. They are for atoms that already lie as at that end, so the supply of a reactant isn't in them. A barrier under 0.15 eV has none, nor has a path with no top between its ends, or an end that is held or that lies over a dip. The isotope ratio is from the harmonic partition functions of the modes above. An error of 0.1 eV is a factor of 18 at 125 °C, and of 6 at 400 °C.", "forward at 125 °C": {"log10_per_second": {"HSE06": 4.9, "HISS": 4.8, "r²SCAN": 4.2, "r²SCAN+rVV10": 3.9, "RPBE": 4.4}, "spread_in_decades": 1.0, "rate_over_that_with_D_for_every_moving_H": 0.7}, "forward at 400 °C": {"log10_per_second": {"HSE06": 8.4, "HISS": 8.3, "r²SCAN": 8.0, "r²SCAN+rVV10": 7.8, "RPBE": 8.1}, "spread_in_decades": 0.6, "rate_over_that_with_D_for_every_moving_H": 0.8}, "reverse at 125 °C": {"log10_per_second": {"HSE06": -1.4, "HISS": -2.6, "r²SCAN": -2.4, "r²SCAN+rVV10": -2.5, "RPBE": -1.5}, "spread_in_decades": 1.2, "rate_over_that_with_D_for_every_moving_H": 0.8}, "reverse at 400 °C": {"log10_per_second": {"HSE06": 4.7, "HISS": 3.9, "r²SCAN": 4.1, "r²SCAN+rVV10": 4.0, "RPBE": 4.6}, "spread_in_decades": 0.8, "rate_over_that_with_D_for_every_moving_H": 1.0}}, "electrons_in_HSE06": {"gap of GaN, eV": 3.21, "start": {"iao_charges": {"H264": -0.18, "F265": -0.43, "H266": 0.4, "Ga150": 0.75}}, "top": {"iao_charges": {"H264": -0.15, "F265": -0.49, "H266": 0.4, "Ga150": 0.72}}, "end": {"iao_charges": {"H264": 0.02, "F265": -0.53, "H266": 0.04, "Ga150": 0.99}}}, "ends_in_HSE06": {"start": [{"atom": "H264", "bonds_angstrom": {"Ga150": 1.604}}, {"atom": "F265", "bonds_angstrom": {"H266": 1.009, "Hf172": 2.23}, "bond_angles_degrees": [129.1]}, {"atom": "H266", "bonds_angstrom": {"F265": 1.009}}, {"atom": "Ga150", "bonds_angstrom": {"H264": 1.604, "N132": 1.933, "N134": 1.939, "N135": 1.944}, "bond_angles_degrees": [101.3, 101.3, 110.7, 111.5, 113.3, 118.1]}], "end": [{"atom": "H264", "bonds_angstrom": {"H266": 0.747, "Hf172": 2.373}, "bond_angles_degrees": [86.3]}, {"atom": "F265", "bonds_angstrom": {"Ga150": 1.862, "Hf201": 2.449}, "bond_angles_degrees": [146.9]}, {"atom": "H266", "bonds_angstrom": {"H264": 0.747}}, {"atom": "Ga150", "bonds_angstrom": {"F265": 1.862, "N132": 1.924, "N135": 1.934, "N134": 1.943}, "bond_angles_degrees": [97.9, 99.9, 109.5, 110.4, 114.7, 124.0]}]}, "near_atoms_in_HSE06_angstrom": {"start": {"H266": [0.03, -0.68, 0.07], "F265": [0.54, -1.11, 0.83], "H264": [-0.57, -0.01, -0.6], "Ga150": [-0.31, -0.25, -2.17], "O259": [-2.3, -0.39, 1.67], "O159": [-1.28, 2.66, -0.21], "O154": [3.02, -0.77, -0.35], "N135": [0.22, 1.54, -2.73], "Hf201": [-2.27, 1.69, 1.35], "O164": [-0.02, -3.45, -0.25], "O175": [-0.59, 1.33, 2.57], "O180": [0.54, -1.51, 3.21], "N134": [1.02, -1.56, -2.68], "O198": [2.18, 0.76, 2.51], "O162": [-3.49, 0.5, -0.19], "N132": [-2.08, -0.75, -2.78], "Hf172": [0.31, -3.16, 1.68], "Ga144": [-1.16, 2.73, -2.14], "Ga147": [-3.4, 0.53, -2.05], "Ga146": [-2.5, -2.53, -2.2], "O241": [2.3, -3.4, 1.33], "Ga120": [0.2, 1.53, -4.71], "Ga119": [1.04, -1.55, -4.68], "Ga117": [-2.05, -0.76, -4.73], "N105": [-0.26, -0.26, -5.33]}, "top, those over 0.1 Å from the start": {"H266": [0.0, 0.0, 0.0], "F265": [0.32, 0.62, 0.67], "H264": [-0.59, -0.73, -0.69], "O164": [0.15, -3.17, -0.25], "O175": [-0.69, 1.43, 2.79], "O180": [0.55, -1.43, 2.93]}, "end, those over 0.1 Å from the start": {"H266": [0.83, -0.88, 1.08], "F265": [-0.74, 0.25, -0.38], "H264": [0.74, -1.23, 0.43], "O259": [-2.38, -0.44, 1.7], "O159": [-1.32, 2.8, -0.27], "Hf201": [-2.18, 1.54, 1.13], "O164": [0.04, -3.25, -0.24], "O180": [0.53, -1.49, 3.08]}}, "run_times": ["r²SCAN relaxation in our DFT code (263 atoms): 176 s on 16 vCPUs (AMD EPYC).", "r²SCAN single point with a search for lower states in our DFT code, 5 runs (263 to 265 atoms): 182 to 556 s each on 32 vCPUs (AMD EPYC, Intel Xeon).", "sketches of the reaction's routes from a model of springs: 6 s on 2 vCPUs (AMD EPYC).", "searches for saddles and their ends with a learned potential, and not DFT (265 atoms): 25 s on one shared H100.", "r²SCAN single point in our DFT code, 2 runs (265 atoms): 77 to 315 s each on 16 vCPUs (AMD EPYC, Intel Xeon).", "r²SCAN relaxation of a reaction's end in our DFT code, 5 runs (263 to 265 atoms): 175 to 460 s each on 16 vCPUs (AMD EPYC, Intel Xeon).", "r²SCAN elastic band in our DFT code (265 atoms): 909 s on 32 vCPUs (AMD EPYC).", "HSE06 relaxation in our DFT code (263 atoms): 33 s on one H200.", "HSE06 single point with a search for lower states in our DFT code, 4 runs (263 to 265 atoms): 1,140 to 2,469 s each on 32 vCPUs (AMD EPYC, Intel Xeon).", "HSE06 relaxation of a reaction's end in our DFT code, 3 runs (263 to 265 atoms): 383 to 751 s each on 32 vCPUs (AMD EPYC, AMD EPYC 9755, Intel Xeon).", "HSE06 elastic band in our DFT code (265 atoms): 148 s on one H100.", "HSE06 single point with a search for lower states in our DFT code (263 atoms): 61 s on one H100.", "HISS single point with a search for lower states in our DFT code, 4 runs (263 to 265 atoms): 1,463 to 1,827 s each on 32 vCPUs (AMD EPYC, Intel Xeon).", "HISS single point with a search for lower states in our DFT code (263 atoms): 79 s on one H100.", "RPBE single point with a search for lower states in our DFT code, 4 runs (263 to 265 atoms): 85 to 165 s each on 32 vCPUs (AMD EPYC).", "RPBE single point with a search for lower states in our DFT code (263 atoms): 13 s on one H100.", "r²SCAN+rVV10 single point with a search for lower states in our DFT code, 4 runs (263 to 265 atoms): 111 to 201 s each on 32 vCPUs (AMD EPYC, AMD EPYC 9755).", "r²SCAN+rVV10 single point with a search for lower states in our DFT code (263 atoms): 14 s on one H100.", "r²SCAN displacements of hydrogen in our DFT code, 3 runs (265 atoms): 541 to 1,444 s each on 16 vCPUs (AMD EPYC, Intel Xeon)."]}